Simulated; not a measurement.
{"formula": "N2H9InP2O8", "space_group": "Fdd2", "property": "vacancy", "of": {"defect": "P vacancy", "charge": 0}, "method": {"name": "r²SCAN supercell, relaxed in a fixed cell", "program": "dft", "known_error": "In 25 pure metals the vacancy's energy was 0.3 eV from the measured one on average and up to 1.1 eV off, and five vacancies other than O's in compounds with a gap were 0.2 to 1.1 eV too low; no alloy or metallic compound was checked, and of magnetic compounds only two oxides, whose O vacancies were 0.3 and 0.9 eV too high."}, "notes": ["Only the neutral defect was calculated, though in a crystal with a gap a charged one may cost less.", "The remaining notes are on the crystal's structure and ground state.", "The gap in r²SCAN is typically 20 to 30% too narrow, by our tests."], "values": {"formation_energy_with_its_atom_put_in_its_element_eV": null, "element_as": null, "change_of_net_moment_muB": null}, "structure": {"cell": {"a": 9.055, "b": 17.662, "c": 9.842}, "sites": [["N", "16b", 0.0759, 0.101, 0], ["H", "8a", 0, 0, 0.7196], ["H", "16b", 0.0233, 0.3743, 0.5242], ["H", "16b", 0.0739, 0.0763, 0.905], ["H", "16b", 0.1606, 0.1395, -0.0059], ["H", "16b", 0.1474, 0.3107, 0.3232], ["In", "8a", 0, 0, 0.3567], ["P", "16b", 0.0339, 0.2989, 0.8758], ["O", "16b", 0.019, 0.1218, 0.3393], ["O", "16b", 0.0775, 0.2522, 0.751], ["O", "16b", 0.0806, 0.0538, 0.7248], ["O", "16b", 0.0905, 0.247, 0.4444]], "relaxed_in": "r²SCAN", "starting_structure": "a calculated one from the Materials Project"}, "ground_state": {"method": "r²SCAN", "program": "dft", "energy_above_hull_meV_per_atom": 0, "magnetic_order": "none"}, "notes_on_the_results": {"notes": ["Its energy isn't settled. Of the 71 atoms over 5.0 Å away, it moves 1 by more than the 0.5 Å that is allowed. The largest such move is H's 0.60 Å, so the supercell may be too small for it, or the crystal unstable. In a supercell of 132 atoms that repeats every 9.8 Å, the calculation gave 10.82 eV for the vacancy, against black P (space group Cmce; measured enthalpies usually start from red P or else from white P, which lies higher). The vacancy is set against the supercell relaxed without it, which lies 0.11 eV under the undistorted crystal. The cell's net moment changed by 1.00 μB. A lone vacancy's energy in this crystal may be very different, so nothing here counts as a value. A learned potential (PET-OMat) gave DFT its first guess. Ten further starting structures for DFT had a new bond or two between the vacancy's anions, or one anion moved into the empty site. Those gave no clearly lower form."]}, "run_times": {"this_property": ["The learned potential PET-OMat, relaxations of a supercell with a vacancy (131 atoms, 1 defect position): 14 min on 16 vCPUs (AMD EPYC).", "r²SCAN relaxation in a fixed cell, 27 runs (9 k-points): from 59 s (131 atoms, 10 steps) to 5.1 min (131 atoms, spin-polarised, 32 steps) on 16 vCPUs, summing to 52 min.", "r²SCAN single point, 31 runs: from 31 s (132 atoms, 12 k-points) to 1.8 min (131 atoms, 9 k-points, spin-polarised) on 16 vCPUs, summing to 24 min.", "r²SCAN single point, 2 runs (44 atoms): 17 s (3×3×3 k-mesh) and 39 s (36 k-points) on 4 vCPUs.", "Together these used 24 vCPU-hours.", "Its runs, timed or not, include those on the perfect crystal, but not any shared ones behind its element's energy."]}}